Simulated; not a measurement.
{"material": "amorphous Hf₅₈Nb₂₀Y₁₂La₁₀ oxide", "nominal_atomic_percent": {"Hf": 19.4, "La": 3.34, "Nb": 6.69, "O": 66.56, "Y": 4.01}, "how_its_cells_were_made": "The learned potential PET-MAD-S 1.6 cooled 6 melts of about 100 atoms (starting temperature 4100 to 4500 K) at 91 to 98 K/ps, with its pressure corrected to DFT's, to 45% of their starting temperature, and then to 300 K in a few ps. VASP, in r²SCAN+rVV10 without spin, then relaxed each glass's atoms and volume at 0 K. Springs kept the hot anions from pairing. So fast a quench leaves more disorder than a real glass has, and the composition may really crystallise or unmix.", "cell": "Number 4 of 6. One cell's values scatter about the glass's.", "atoms_in_the_cell": {"Hf": 19, "La": 3, "Nb": 7, "O": 66, "Y": 4}, "structure": {"method": "A learned potential's quench, last relaxed in r²SCAN+rVV10 by our DFT code.", "cubic_cell_side_angstrom": 10.812, "positions_angstrom": {"Hf": [[0.68, 1.19, 5.46], [0.39, 5.9, 9.42], [7.63, 4.73, 10.78], [10.79, 0.12, 10.5], [9.34, 0.25, 2.67], [2.32, 2.08, 2.11], [10.35, 3.3, 0.14], [3.87, 10.79, 0.3], [4.11, 1.5, 5.42], [10.73, 7.07, 4.54], [10.26, 4.26, 3.14], [2.29, 9.68, 3.63], [6.0, 10.51, 3.25], [2.13, 8.23, 0.02], [7.63, 5.99, 4.23], [2.58, 4.8, 4.37], [2.71, 6.39, 7.48], [7.51, 1.33, 0.0], [0.07, 4.38, 6.37]], "La": [[5.98, 7.89, 9.92], [2.13, 2.49, 8.61], [5.04, 8.55, 6.3]], "Nb": [[8.6, 9.51, 5.24], [8.08, 6.31, 7.41], [4.55, 7.27, 2.61], [3.57, 5.06, 10.71], [7.69, 2.4, 4.61], [5.39, 0.52, 8.34], [1.04, 9.21, 7.24]], "O": [[5.29, 9.0, 1.98], [2.55, 6.46, 9.63], [1.31, 4.31, 10.39], [5.93, 9.55, 8.26], [0.33, 7.25, 0.17], [0.91, 3.46, 4.72], [0.07, 1.93, 9.5], [1.46, 0.79, 3.43], [4.7, 6.71, 7.94], [9.4, 2.35, 3.73], [9.59, 5.09, 10.13], [6.6, 9.2, 4.71], [7.42, 0.36, 1.83], [8.54, 7.41, 5.48], [5.82, 0.11, 10.47], [9.45, 4.93, 5.04], [5.8, 1.84, 4.1], [7.74, 6.81, 0.35], [7.86, 7.83, 8.28], [0.99, 5.62, 3.29], [7.76, 0.45, 4.28], [10.53, 2.51, 6.79], [7.08, 4.06, 3.76], [2.78, 8.32, 6.87], [10.51, 8.6, 6.04], [3.37, 6.84, 1.13], [8.28, 10.42, 6.75], [9.66, 1.49, 1.03], [3.89, 4.16, 9.1], [1.41, 4.72, 7.87], [7.83, 2.71, 6.35], [8.52, 2.93, 9.93], [0.25, 0.14, 7.38], [6.71, 5.77, 6.08], [4.52, 10.78, 6.67], [3.76, 0.92, 9.27], [5.0, 2.37, 6.99], [0.84, 7.45, 8.11], [3.86, 8.97, 10.14], [10.08, 10.75, 4.64], [4.15, 5.38, 3.23], [5.4, 5.43, 0.17], [4.3, 1.22, 1.85], [0.8, 8.37, 3.46], [9.03, 4.24, 1.55], [1.19, 9.61, 9.51], [3.35, 2.92, 3.85], [3.61, 7.98, 4.03], [2.38, 1.88, 6.31], [3.38, 3.7, 1.17], [10.36, 9.85, 1.31], [0.68, 3.2, 1.93], [1.96, 1.05, 0.41], [6.33, 6.76, 3.03], [6.61, 3.06, 0.79], [9.34, 6.37, 3.09], [2.56, 9.52, 1.55], [3.6, 5.05, 6.11], [1.77, 10.17, 5.57], [8.92, 0.04, 9.78], [8.75, 9.11, 3.19], [6.89, 1.56, 8.71], [7.14, 5.2, 8.7], [1.29, 6.08, 5.71], [9.81, 5.65, 7.64], [4.14, 10.6, 4.13]], "Y": [[5.24, 3.39, 2.48], [5.38, 4.47, 7.41], [9.02, 1.4, 8.0], [9.38, 7.8, 1.42]]}}, "density": {"method": "The volume that VASP's r²SCAN+rVV10 gave after the learned potential's quench.", "known_error": "It was 4% from the measured density (root mean square) in 45 oxide glasses and dense films.", "g_per_cm3": 7.71}, "thermal_conductivity": {"method": "Calculated by the harmonic theory of Allen and Feldman, in r²SCAN+rVV10 without spin, by our plane-wave PAW DFT code. That relaxed the cell's atoms again at its volume, to 0.003 eV/Å, and found its force constants by perturbation theory, at 500 eV and Γ. They were interpolated to 4×4×4 wavevectors, with the long-ranged forces of the Born charges. A mode's diffusivity sums its couplings to the others by the heat flux, and we gave that sum's delta function a Gaussian's standard deviation of 1.1 meV, which is four spacings of the lower half of the modes. The modes have Bose–Einstein statistics, and the structure is frozen at every temperature. Anharmonicity, the long free paths of sound waves, any electrons' heat and a film's interfaces are left out.", "known_error": "It usually reads low, and it failed its check on films. For about 55 bulk oxide glasses at room temperature, it gave a median 0.8 of the measured value, and 0.65 to 1.1 for eight in ten. About a quarter of those were measured as diffusivities, which we multiplied by our own heat capacities. For 19 oxide and nitride films the median was 0.8 too, but that range was 0.5 to 1.6, and it predicted the changes between one laboratory's films no better than assuming none. In–Zn and In–Ga–Zn oxides read 0.45 to 0.75, and no oxide of Hf or Zr could be checked. Other temperatures are nearly unchecked, and the cold values can be much lower still, as Si₃N₄'s was at 100 K.", "at_300_k_w_per_m_k": 0.848, "along_x_y_and_z_at_300_k_w_per_m_k": [0.858, 0.857, 0.83], "by_temperature_w_per_m_k": {"100 K": 0.417, "150 K": 0.577, "200 K": 0.698, "250 K": 0.785, "300 K": 0.848, "400 K": 0.927, "500 K": 0.971, "600 K": 0.998}}, "dielectric_response": {"method": "Perturbation theory in r²SCAN+rVV10 by our DFT code, on a shifted 2×2×2 mesh, with the ions' part from the harmonic modes at Γ. One soft mode can dominate that part in a cell.", "known_error": "These weren't themselves checked against measurements. In 356 oxide cells both constants were a median 2% above those of a method in VASP, whose static constant erred by about 25% against measured oxides. That one was 1.6 to 1.8 times too high for five of nine films with much La or Zr, and only 0.4 to 0.6 of the four highest measured constants, those of Nb₂O₅, SrTa₂O₆, LaLuO₃ and a bismuth borate.", "electronic_dielectric_constant": 4.47, "static_dielectric_constant": 21.2, "mean_born_charges_e": {"Hf": 5.06, "La": 4.4, "Nb": 5.46, "O": -2.49, "Y": 4.15}}, "run_times": ["r²SCAN+rVV10 relaxation, perturbation theory with a field and Allen–Feldman sums in our DFT code (99 atoms): 791 s on 16 vCPUs (AMD EPYC)."]}